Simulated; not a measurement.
{"formula": "CaCu4In8", "space_group": "I4/mmm", "property": "electric field gradients and quadrupole couplings", "method": {"name": "r²SCAN", "program": "dft", "known_error": "In our tests on 74 crystals, 83 quadrupole couplings of various elements lay typically 10% from the measured ones, and within 25% four times in five, though small ones can be far off."}, "notes": ["The gradients are for atoms at rest. Vzz is the tensor's principal value of largest size. A coupling is the size of eQVzz/h, for the isotope's tabulated quadrupole moment Q (Stone, IAEA, INDC(NDS)-0833, 2021). A site's number counts its element's sites in the structure's order.", "Spin–orbit coupling is left out, which can move the gradients at and beside In. In our tests it moved some heavy elements' by next to nothing, and Bi's in Bi₂Se₃ by over half.", "At Ca, In1 and In2, a coarser mesh of k-points may change the gradient by up to a quarter, or by 0.04 × 10²¹ V/m² where it is small."], "caution": "Some of these results are doubtful; see the notes after them.", "values": {"sites": {"Ca": {"Vzz_1e21_V_per_m2": 0.49, "asymmetry": 0.0, "isotope": "43Ca", "quadrupole_coupling_size_MHz": 0.482, "highest_NQR_line_MHz": 0.103}, "Cu": {"Vzz_1e21_V_per_m2": -1.27, "asymmetry": 0.32, "Vzz_axis": "at 82° to its shortest bond (to In)", "isotope": "63Cu", "quadrupole_coupling_size_MHz": 6.77, "highest_NQR_line_MHz": 3.44}, "In1": {"Vzz_1e21_V_per_m2": 5.31, "asymmetry": 0.25, "isotope": "115In", "quadrupole_coupling_size_MHz": 99.1, "highest_NQR_line_MHz": 16.4}, "In2": {"Vzz_1e21_V_per_m2": 7.34, "asymmetry": 0.03, "isotope": "115In", "quadrupole_coupling_size_MHz": 137, "highest_NQR_line_MHz": 22.8}}}, "structure": {"cell": {"a": 9.611, "c": 5.648}, "sites": [["Ca", "2a", 0, 0, 0], ["Cu", "8f", 0.25, 0.25, 0.25], ["In", "8i", 0.3377, 0, 0], ["In", "8j", 0.2809, 0.5, 0]], "relaxed_in": "r²SCAN", "starting_structure": "a guess, made by putting other elements into another crystal's structure, and relaxing or resizing it with learned potentials"}, "ground_state": {"method": "r²SCAN", "program": "dft", "energy_above_hull_meV_per_atom": 98, "magnetic_order": "none"}, "notes_on_the_results": {"notes": ["At Cu, a coarser mesh of k-points changes the gradient by 9%.", "By Löwdin's projections, Cu's d orbitals hold 9.77 electrons, and dxy + dx²−y² − (dxz + dyz)/2 − dz² is −0.03, with z along the axis of Vzz. These counts move charge from anions to cations, so they compare only between sites with like neighbours, and to about 0.03 electron. A positive imbalance makes Vzz more positive, but uneven p orbitals, which aren't counted, often outweigh it."]}, "run_times": {"this_property": ["r²SCAN single point with electric field gradients (13 atoms, 768 k-points): 24 s on 16 vCPUs (Intel Xeon).", "r²SCAN single point with electric field gradients (13 atoms, 360 k-points): 36 s on 4 vCPUs (Intel Xeon).", "r²SCAN single point (13 atoms, 360 k-points): 1.7 min on 4 vCPUs (Intel Xeon).", "Together these used 16 vCPU-minutes."]}}